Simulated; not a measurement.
{"formula": "WPd8", "space_group": "I4/mmm", "property": "relaxed structure and formation energy", "method": {"name": "r²SCAN", "program": "dft", "known_error": "On alloys and other crystals with few anions or none in our tests, it missed measured formation enthalpies by 0.05 eV per atom and volumes by 1.5% on average. Its competing phases and elements may have used one too. Put on one zero, their energies agreed within 0.13 meV per atom in nine of ten, but about one magnetic run in fifty ended in another state."}, "notes": ["A learned potential took the relaxation's first steps, and DFT finished it. No distortion of lower symmetry was looked for, except any that an order of spins or orbitals brings, so the crystal may be unstable against one.", "The values with spin–orbit coupling rest on a further run, with no atom moved. All the others leave it out.", "The hull is built from a list of measured and predicted phases of these elements, in the same method. Most of those were relaxed by a learned potential and then loosely by DFT, which in a few left the potential's cell as it was.", "In our tests the cohesive energies of 22 transition metals missed by 0.4 eV per atom on average, and a compound carries its elements' errors in proportion.", "The states at the Fermi level are averaged over about 0.1 eV.", "A label such as Pd1 counts that element's sites, in the structure's order.", "The formation energy is relative to bcc W and fcc Pd (ferromagnetic in r²SCAN, unlike the real metal; the moments lower it by about 10 meV per atom).", "Our list of phases has no other structure of this formula, so none was compared."], "values": {"formation_energy_eV_per_atom": -0.107, "energy_above_hull_meV_per_atom": 0, "cohesive_energy_eV_per_atom": 4.64, "band_gap_eV": 0.0, "states_at_fermi_level_per_eV_per_atom": 0.65, "unenhanced_sommerfeld_coefficient_mJ_per_K2_per_mol_of_atoms": 1.54, "density_g_per_cm3": 12.86, "volume_Å3_per_atom": 14.86, "magnetic_order": "none", "formation_energy_with_spin_orbit_eV_per_atom": -0.103, "band_gap_with_spin_orbit_eV": 0.0, "states_at_fermi_level_with_spin_orbit_per_eV_per_atom": 0.65, "dimensions_of_bonding": 3, "is_polar": false, "nearest_neighbours_Å": {"Pd–Pd": 2.67, "W–Pd": 2.7}, "neighbours": {"W": "12 Pd (4 at 2.70 and 8 at 2.72 Å) [cuboctahedron]", "Pd1": "10 Pd at 2.67 to 2.85 Å and 2 W at 2.72 Å [cuboctahedron]", "Pd2": "1 W at 2.70 Å and 11 Pd at 2.74 to 2.85 Å [cuboctahedron]"}, "shortest_distances_of_other_pairs_Å": {"W–W": 3.92}, "lowest_mixture_of_other_formulas": [{"formula": "WPd7", "space_group": "I4/mmm", "share_of_atoms": 0.889, "formation_energy_eV_per_atom": -0.057, "structure_is_from": "Alexandria"}, {"formula": "Pd", "share_of_atoms": 0.111}], "energy_above_that_mixture_meV_per_atom": -57}, "structure": {"cell": {"a": 8.258, "c": 3.922}, "sites": [["W", "2a", 0, 0, 0], ["Pd", "8h", 0.3383, 0.3383, 0], ["Pd", "8i", 0.3274, 0, 0]], "relaxed_in": "r²SCAN", "before_relaxation": {"source": "a calculated one, made by putting other elements into a structure from the Materials Project or the Crystallography Open Database and relaxing it with the learned potential PET-OMat", "space_group": "I4/mmm", "cell": {"a": 8.315, "c": 3.963}, "sites": [["W", "2a", 0, 0, 0], ["Pd", "8h", 0.3382, 0.3382, 0], ["Pd", "8i", 0.3274, 0, 0]]}}, "notes_on_the_results": {"notes": ["The relaxed crystal is itself among the listed phases, one from Alexandria.", "No lower state came from starting with parallel spins."]}, "run_times": {"relaxation_and_ground_state": ["The learned potential PET-MAD, first guess at the structure, which DFT may not use (9 atoms): 13 s on 4 vCPUs (AMD EPYC).", "r²SCAN single point, 5 runs (9 atoms): from 8 s (320 k-points, light settings) to 18 s (648 k-points) on 4 vCPUs (AMD EPYC), summing to 67 s.", "r²SCAN relaxation (9 atoms, 320 k-points, 5 steps): 16 s on 4 vCPUs (AMD EPYC).", "r²SCAN single point with band energies (9 atoms, 320 k-points, bands at 159 k-points): 25 s on 4 vCPUs (AMD EPYC).", "r²SCAN single point with density of states (9 atoms, 192 k-points, 1,536-point k-mesh for the density of states): 18 s on 4 vCPUs (AMD EPYC).", "r²SCAN+SOC single point with density of states (9 atoms, 192 k-points, 1,536-point k-mesh for the density of states): 29 s on 16 vCPUs (AMD EPYC).", "Together these used 17 vCPU-minutes."]}}